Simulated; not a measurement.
{"formula": "BaMg6Sn4", "space_group": "P-6m2", "property": "orbital make-up of the electronic states", "method": {"name": "r²SCAN, with Löwdin's projections of the states", "program": "our DFT code", "known_error": "In our tests on 61 crystals, our DFT code and VASP agreed within 0.05 eV on a centre and 1 point on a share nine times in ten, but another choice of orbitals often changes a share by 10 to 60% of itself, and typically moves a centre by 0.1 eV, or by 0.3 for an early metal's d and 0.7 for a metal's p."}, "notes": ["Our DFT code projects the states on free atoms' orbitals, made orthogonal by Löwdin's method, and our own script averages over energy, so counts and shares are approximate.", "A shell's centre is the mean energy of the middle 80% of its filled states, over all its element's atoms, and its marks are the means around their 10% and 90% points. Its count includes its share of the bonds, so a formally empty shell has one too.", "Energies are from the Fermi level, and states are counted down to −17 eV. A shell may have gaps between its marks, so its centre is a mean and needn't be a level. Weight in a distant band can pull a mark far out, and the centre too.", "Densities of states are of both spins, and are converged to about 5%, except beside narrow peaks and in dips. Those at the Fermi level are averaged over about 0.1 eV, so beside a steep edge they take in its tail.", "The rest of the states lies in shells that aren't named, such as most elements' outer s, or in no orbital, as between the atoms. Most metals' empty p shells aren't projected on, so their neighbours' counts and shares take in part of that weight.", "The empty d shell of Ba is projected on for the shares, and not for the counts.", "The d shell of Ba is wide enough to take in part of the neighbours' states, so its weight at the Fermi level can be too high.", "These states are calculated without spin–orbit coupling, which would split Ba 5p and Sn 5p."], "structure": {"cell": {"a": 8.48, "c": 4.64}, "sites": [["Ba", "1a", 0, 0, 0], ["Mg", "3j", 0.5384, 0.4616, 0], ["Mg", "3k", 0.2037, 0.7963, 0.5], ["Sn", "1c", "1/3", "2/3", 0], ["Sn", "3k", 0.8078, 0.1922, 0.5]], "relaxed_in": "r²SCAN", "starting_structure": "a calculated one from the Alexandria database"}, "values": {"filled_shells": {"Ba 5p": {"electrons_per_atom": 6.0, "centre_eV": -14.34, "lower_mark_eV": -14.4, "upper_mark_eV": -14.2}, "Sn 5s": {"electrons_per_atom": 1.7, "centre_eV": -7.68, "lower_mark_eV": -9.1, "upper_mark_eV": -3.9}, "Sn 5p": {"electrons_per_atom": 4.1, "centre_eV": -2.58, "lower_mark_eV": -4.8, "upper_mark_eV": -0.8}}, "states_at_the_fermi_level_per_eV_per_atom": 0.23, "mean_states_per_eV_per_atom_in_ranges_from_the_fermi_level": {"−1.5 to 0 eV": 0.31, "−0.3 to 0 eV": 0.23, "0 to 0.3 eV": 0.34, "0 to 1.5 eV": 0.49}, "shares_at_the_fermi_level_percent": {"Sn 5p": 53, "Ba 5d": 13, "Sn 5s": 8, "the rest": 26}, "states_at_the_fermi_level_per_eV_per_atom_of_its_element": {"Ba 5d": 0.33, "Sn 5s": 0.047, "Sn 5p": 0.33}}, "ground_state": {"method": "r²SCAN", "program": "our DFT code", "energy_above_hull_meV_per_atom": 103, "magnetic_order": "none"}, "notes_on_the_results": {"notes": ["Within 1.5 eV of the Fermi level the density of states, per eV and atom and averaged over about 0.1 eV, is highest (0.66) at +1.15 eV. Within 1.5 eV of the Fermi level it is lowest (0.23) at −0.05 eV."]}, "run_times": {"this_property": ["Our DFT code, r²SCAN single point with density of states, 2 runs (11 atoms, 200 k-points, 1,134-point k-mesh for the density of states): 42 to 47 s each on 16 vCPUs (Intel Xeon).", "Of these, the runs added for the analysis of the shells (methods run: r²SCAN) used 13 vCPU-minutes.", "Of these, the runs added for the analysis of the Fermi level (methods run: r²SCAN) used 11 vCPU-minutes.", "A calculation may also rest on runs that weren't added for it."]}}